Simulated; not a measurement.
{"formula": "SrMgRh", "space_group": "P-62m", "property": "optical response and colour of a metal", "method": {"name": "r²SCAN", "program": "dft", "known_error": "In our tests on 21 metals, its reflectance near 633 nm missed the measured one by 4 percentage points in the median, but by 19 to 28 in copper, TiN and AuAl₂, and in an earlier test by 38 in VN."}, "notes": ["The spectrum is that of independent particles, without local fields or spin–orbit coupling. The free electrons' damping isn't calculated, but taken as 0.1 eV. The transitions between bands are smeared by 0.1 eV, and their lifetimes, which would smooth peaks and dips, are left out.", "A reflectance is a flat surface's at normal incidence, and the colour is that of its mirror reflection in daylight. They and ε are means over polarisations. The film is free-standing and has that mean ε, and the sunlight is AM1.5G. The sphere is far smaller than the wavelength, and a value for a range is a mean over photon energy. The dip is the lowest clear local minimum from 390 to 750 nm, and its place is only rough.", "The lowest plasmon is taken as the first energy at which ε₁ rises through zero with an ε₂ under 2, or under 5 if that zero is sharp. The strongest peak of energy loss can lie far higher."], "caution": "The crystal's structure or ground state is in some doubt; see the notes after the results.", "structure": {"cell": {"a": 7.333, "c": 4.473}, "sites": [["Sr", "3f", 0.418, 0, 0], ["Mg", "3g", 0.7603, 0, 0.5], ["Rh", "1a", 0, 0, 0], ["Rh", "2d", "1/3", "2/3", 0.5]], "relaxed_in": "r²SCAN", "starting_structure": "a calculated one from the Alexandria database"}, "values": {"unscreened_plasma_energy_of_free_electrons_eV": 2.58, "least_unscreened_plasma_energy_over_polarisations_eV": 2.48, "polarisation_of_plasmon_and_onset": "along c", "lowest_plasmon_eV": 7.4, "interband_onset_eV": null, "reflectance_percent": {"450 nm": 54, "550 nm": 52, "633 nm": 56, "650 nm": 57}, "permittivity_at_633_nm": {"ε1": -4.3, "ε2": 14}, "dip_in_reflectance": {"wavelength_nm": 540, "reflectance_percent": 52}, "interband_ε2": {"0.5 eV": 65, "0.75 eV": 51, "1 eV": 34, "1.25 eV": 35, "1.5 eV": 23, "2 eV": 14, "3 eV": 11, "5 eV": 3.3}, "plasmonic_quality_−ε1/ε2_at_633_nm": 0.31, "colour_CIELAB": {"L*": 78, "a*": 2, "b*": -2, "C*": 3}, "sunlight_absorbed_by_an_opaque_piece_percent": 40, "daylight_through_a_10_nm_film_percent": 31, "width_of_hyperbolic_range_eV": 0.0, "absorption_of_a_small_sphere_in_water_um2_per_um3": {"400 to 700 nm": 21, "700 to 1350 nm": 5.4}, "mean_interband_ε2_from_800_to_2500_nm": 41}, "ground_state": {"method": "r²SCAN", "program": "dft", "energy_above_hull_meV_per_atom": 60, "magnetic_order": "none"}, "notes_on_the_results": {"notes": ["The free electrons' plasma energy is 2.58 eV (2.5 across c and 2.8 along c). The plasmon is given for light polarised along c, where the crystal conducts best. That polarisation's ε₁ first rises through zero at 1.22 eV, but with an ε₂ of 19 that is too damped to count as a plasmon. The lowest zero that is sharp, or has little loss, is the plasmon at 7.40 eV. By axis, the lowest plasmons are: 7.37 eV (a zero at 0.26 eV is too damped) across c and 7.40 eV (a zero at 1.22 eV is too damped) along c.", "Up to 8 eV, the mean ε₂ of the transitions between bands has a local peak of 4.0 at 5.2 eV. For light polarised along c, the ε₂ of the transitions between bands is already over 1 at 0.3 eV, the lowest energy that is looked at, so no onset is given. A clear window, in which it stays under 1 just above the plasmon, is looked for only where the plasmon lies under 5 eV.", "At 633 nm, depending on the polarisation, it reflects 59% across c and 49% along c, a contrast of 10 points.", "Between 0.5 and 5 eV, a small sphere of it in water absorbs with its most prominent peak at 4.37 eV, where its cross-section for each volume is 168 μm² per μm³ and ε is −3.2 + 2.7i for the polarisation that absorbs most. The sphere's plasmon needs ε₁ near −3.5 and a small ε₂.", "From 1.98 eV to 2.38 eV, ε₁ is negative for one polarisation and positive for another, and that is the widest of several such stretches. But to count as hyperbolic it has to be larger in size than ε₂ in both, and no such range is 0.05 eV wide. Within that stretch it comes nearest at 2.24 eV, where ε is −4.0 + 12i across c and 2.6 + 16i along c.", "The remaining notes are on the crystal's structure and ground state.", "Another structure of this formula, one from Alexandria in space group P4/nmm, lies 31 meV per atom below the crystal."]}, "run_times": {"this_property": ["r²SCAN single point with independent-particle optics (9 atoms, 360 k-points, 146 bands, k·p interpolation between the k-points): 2.1 min on 4 vCPUs (Intel Xeon)."]}}